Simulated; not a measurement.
{"material": "amorphous Ge₃₂Te₄₀Se₂₈", "nominal_atomic_percent": {"Ge": 32.0, "Se": 28.0, "Te": 40.0}, "how_its_cells_were_made": "A learned potential (a NEP) cooled 6 melts of about 100 atoms (starting temperature 1200 K) at 0.7 K/ps, under 0.3 GPa, and another, PET-MAD, annealed them. VASP, in r²SCAN+rVV10 without spin, then relaxed each glass's atoms and volume at 0 K. The melts were cooled under a load, which was chosen to bring six trial glasses near their measured densities. So fast a quench leaves more disorder than a real glass has, and the composition may really crystallise or unmix.", "cell": "Number 5 of 6. One cell's values scatter about the glass's.", "atoms_in_the_cell": {"Ge": 32, "Se": 28, "Te": 40}, "structure": {"method": "A learned potential's quench, last relaxed in r²SCAN+rVV10 by our DFT code.", "cubic_cell_side_angstrom": 14.936, "positions_angstrom": {"Ge": [[14.61, 1.9, 14.71], [2.19, 1.9, 10.66], [9.26, 12.83, 1.71], [5.21, 1.36, 8.0], [11.95, 2.45, 7.17], [0.99, 4.99, 12.44], [10.98, 6.14, 8.07], [2.61, 10.57, 2.67], [12.14, 1.44, 14.18], [7.43, 11.03, 9.73], [11.58, 7.04, 2.25], [6.32, 2.08, 11.58], [14.57, 6.06, 3.38], [12.79, 8.83, 9.7], [9.83, 12.3, 7.53], [1.6, 9.88, 8.59], [8.94, 9.25, 2.67], [13.01, 1.55, 10.18], [13.85, 14.54, 6.89], [1.42, 13.75, 1.07], [9.93, 6.7, 10.79], [1.06, 8.84, 11.93], [5.09, 8.48, 11.54], [1.55, 12.13, 5.96], [14.62, 14.79, 13.09], [6.77, 5.1, 11.31], [14.18, 4.27, 0.63], [7.38, 14.38, 14.0], [1.69, 8.34, 5.57], [4.93, 12.72, 0.99], [6.48, 3.12, 4.23], [9.07, 1.55, 1.65]], "Se": [[4.5, 0.78, 10.94], [2.35, 8.27, 3.25], [8.79, 6.86, 8.71], [8.57, 6.01, 12.59], [8.97, 12.61, 14.32], [8.75, 3.15, 3.37], [7.42, 3.34, 9.87], [9.83, 7.37, 3.84], [12.65, 2.78, 12.18], [8.16, 0.65, 12.16], [1.7, 13.66, 13.66], [4.05, 10.56, 0.75], [9.6, 11.97, 9.88], [5.91, 12.85, 9.97], [13.63, 8.16, 2.73], [5.64, 3.87, 13.01], [5.29, 13.36, 13.66], [3.29, 8.46, 7.29], [11.03, 8.71, 11.36], [12.36, 7.99, 7.48], [10.36, 14.72, 2.57], [10.17, 2.7, 14.83], [6.92, 0.78, 0.99], [0.3, 13.79, 4.96], [1.16, 5.03, 1.88], [0.14, 10.11, 6.01], [3.52, 14.33, 2.01], [11.62, 5.16, 10.13]], "Te": [[13.66, 5.97, 13.64], [9.34, 9.93, 6.61], [5.89, 6.12, 2.04], [0.08, 0.77, 2.08], [2.02, 2.99, 13.9], [12.58, 1.14, 5.07], [5.24, 1.07, 5.17], [0.35, 11.5, 1.87], [5.69, 13.48, 7.5], [14.21, 10.6, 12.55], [8.39, 8.43, 0.3], [6.88, 12.7, 2.93], [12.42, 4.55, 2.76], [2.23, 4.58, 9.93], [12.34, 12.17, 6.87], [6.77, 9.89, 7.47], [3.54, 3.83, 7.47], [14.81, 14.57, 10.48], [4.65, 7.42, 13.85], [2.52, 12.62, 8.28], [5.44, 6.68, 9.73], [10.78, 11.07, 2.79], [3.17, 10.2, 11.06], [2.49, 1.24, 7.82], [10.61, 4.44, 6.17], [0.05, 7.36, 10.03], [3.76, 11.6, 4.74], [10.85, 0.82, 8.93], [6.61, 9.93, 3.67], [1.79, 7.2, 13.94], [6.98, 5.14, 5.88], [7.24, 9.86, 12.01], [13.49, 11.38, 9.86], [14.05, 3.28, 8.49], [11.03, 7.83, 14.77], [0.58, 6.0, 5.78], [12.27, 13.8, 13.68], [5.34, 6.97, 4.6], [4.71, 3.71, 2.42], [8.35, 14.26, 6.61]]}}, "density": {"method": "The volume that VASP's r²SCAN+rVV10 gave after the learned potential's quench.", "known_error": "It was about 4% under the measured density in 32 chalcogenide glasses and films.", "g_per_cm3": 4.8}, "thermal_conductivity": {"method": "Calculated by the harmonic theory of Allen and Feldman, in r²SCAN+rVV10 without spin, by our plane-wave PAW DFT code. That relaxed the cell's atoms again at its volume, to 0.003 eV/Å, and found its force constants by perturbation theory, at 300 eV and Γ. They were interpolated to 4×4×4 wavevectors, with the long-ranged forces of the Born charges. A mode's diffusivity sums its couplings to the others by the heat flux, and we gave that sum's delta function a Gaussian's standard deviation of 0.33 meV, which is four spacings of the lower half of the modes. The modes have Bose–Einstein statistics, and the structure is frozen at every temperature. Anharmonicity, the long free paths of sound waves, any electrons' heat and a film's interfaces are left out.", "known_error": "It usually reads low, and it failed its check on changes. For about 35 chalcogenide glasses and films at room temperature, it gave a median of about 0.75 of the measured value, and 0.6 to 1.15 for eight in ten. Most bulk selenides read about 0.7, as did Ge₂Sb₂Te₅, the best-measured film, while one laboratory's films and two Te-rich glasses mostly read high. It followed the changes among bulk Ge–Ga–Se glasses, but among like tellurides it did worse than assuming none. Other temperatures are unchecked, and many such glasses soften or crystallise below 600 K.", "at_300_k_w_per_m_k": 0.133, "along_x_y_and_z_at_300_k_w_per_m_k": [0.135, 0.145, 0.118], "by_temperature_w_per_m_k": {"100 K": 0.123, "150 K": 0.129, "200 K": 0.131, "250 K": 0.132, "300 K": 0.133, "400 K": 0.133, "500 K": 0.134, "600 K": 0.134}}, "dielectric_response": {"method": "Perturbation theory in r²SCAN+rVV10 by our DFT code, on one shifted k-point, with the ions' part from the harmonic modes at Γ. One soft mode can dominate that part in a cell.", "known_error": "These weren't checked against measurements, and defect levels in a quenched cell's gap can inflate them. In 99 chalcogenide cells the electronic constant was a median 6% above that of a method in VASP, and the static one 9%. In this cell, the program warned that the k-points may be too few for this response.", "electronic_dielectric_constant": 11.2, "static_dielectric_constant": 18.0, "mean_born_charges_e": {"Ge": 2.31, "Se": -1.49, "Te": -0.81}}, "run_times": ["r²SCAN+rVV10 relaxation, perturbation theory with a field and Allen–Feldman sums in our DFT code (100 atoms): 3,073 s on 16 vCPUs (AMD EPYC)."]}